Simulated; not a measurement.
{"formula": "BaMg2Ge2", "space_group": "I4/mmm", "property": "relaxed structure and formation energy", "method": {"name": "r²SCAN", "program": "dft", "known_error": "On alloys and other crystals with few anions or none in our tests, it missed measured formation enthalpies by 0.05 eV per atom and volumes by 1.5% on average."}, "notes": ["A learned potential took the relaxation's first steps, and DFT finished it. No distortion of lower symmetry was looked for, except any that an order of spins or orbitals brings, so the crystal may be unstable against one.", "The hull is built from a list of measured and predicted phases of these elements, in the same method. Most of those were relaxed by a learned potential and then loosely by DFT, which in a few left the potential's cell as it was.", "The states at the Fermi level are averaged over about 0.1 eV.", "The formation energy is relative to bcc Ba, hcp Mg and diamond Ge."], "caution": "Some of these results are doubtful; see the notes after them.", "structure": {"cell": {"a": 4.667, "c": 11.348}, "sites": [["Ba", "2a", 0, 0, 0], ["Mg", "4d", 0, 0.5, 0.25], ["Ge", "4e", 0, 0, 0.3839]], "relaxed_in": "r²SCAN", "before_relaxation": {"source": "a measured one from the Crystallography Open Database", "space_group": "I4/mmm", "cell": {"a": 4.67, "c": 11.33}, "sites": [["Ba", "2a", 0, 0, 0], ["Mg", "4d", 0, 0.5, 0.25], ["Ge", "4e", 0, 0, 0.386]]}}, "values": {"formation_energy_eV_per_atom": -0.557, "energy_above_hull_meV_per_atom": 0, "cohesive_energy_eV_per_atom": 3.2, "band_gap_eV": 0.0, "states_at_fermi_level_per_eV_per_atom": 0.17, "unenhanced_sommerfeld_coefficient_mJ_per_K2_per_mol_of_atoms": 0.41, "density_g_per_cm3": 4.45, "volume_Å3_per_atom": 24.72, "magnetic_order": "none", "dimensions_of_bonding": 3, "is_polar": false, "nearest_neighbours_Å": {"Ge–Ge": 2.64, "Mg–Ge": 2.78, "Ba–Ge": 3.55}, "neighbours": {"Ba": "8 Ge at 3.55 Å and 8 Mg at 3.67 Å", "Mg": "4 Ge at 2.78 Å, 4 Mg at 3.30 Å and 4 Ba at 3.67 Å", "Ge": "1 Ge at 2.64 Å, 4 Mg at 2.78 Å and 4 Ba at 3.55 Å"}, "lowest_mixture_of_other_formulas": [{"formula": "Ba2Mg3Ge4", "space_group": "C2/m", "share_of_atoms": 0.45, "formation_energy_eV_per_atom": -0.562, "structure_is_by_analogy": true}, {"formula": "BaMg4Ge3", "space_group": "P4/mmm", "share_of_atoms": 0.4, "formation_energy_eV_per_atom": -0.486, "structure_is_from": "the Materials Project"}, {"formula": "BaMgGe", "space_group": "P4/nmm", "share_of_atoms": 0.15, "formation_energy_eV_per_atom": -0.643, "structure_is_from": "the Materials Project"}], "energy_above_that_mixture_meV_per_atom": -13}, "measured": ["Measured at an unlisted temperature: a = 4.670 Å and c = 11.330 Å (Zeitschrift für Naturforschung B 25, 1350, 1970; COD 7222655). The relaxed volume is the same. In the measured cell, the relaxed fractional coordinates put every atom within 0.03 Å of its measured place.", "Measured: volume 24.71 Å³/atom (diffraction)."], "notes_on_the_results": {"notes": ["Learned potentials relaxed some other structures of this formula and put them higher, and DFT didn't calculate them, so one may still be lower. The nearest is in space group P4/nmm, and is estimated to lie about 10 meV per atom higher.", "The relaxed crystal is itself among the listed phases, one from the Materials Project, and the Materials Project or the COD lists a sample in its space group.", "No moments survive from a start with parallel spins.", "It has no gap, as the valence and conduction bands overlap, by at least 0.56 eV."]}, "run_times": {"relaxation_and_ground_state": ["r²SCAN single point, 4 runs (5 atoms): from 2 s (243 k-points, light settings) to 14 s (864 k-points) on 4 vCPUs, summing to 30 s.", "r²SCAN relaxation (5 atoms, 400 k-points, 4 steps): 12 s on 4 vCPUs (AMD EPYC).", "r²SCAN single point with band energies, 3 runs (5 atoms, 400 k-points): from 5 s (bands at 22 k-points) to 15 s (bands at 153 k-points) on 4 vCPUs, summing to 27 s.", "r²SCAN single point with band energies (5 atoms, 400 k-points, bands at 547 k-points): 6 s on 16 vCPUs (AMD EPYC).", "Together these used 6.2 vCPU-minutes."]}}